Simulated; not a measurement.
{"formula": "K2Mn3Te4", "space_group": "Ibam", "property": "lattice thermal conductivity", "of": {"temperature_K": 600}, "method": {"name": "the phonons' Boltzmann equation with three-phonon, four-phonon and isotope scattering but none by spins, and wave-like tunnelling between branches, on forces from r²SCAN+rVV10", "program": "The DFT code, phono3py 4.13 and FourPhonon 1.3, with our own scripts for the force constants", "known_error": "In our tests near 300 K, some in PBEsol, crystals that were too anharmonic for this method or had imaginary modes came out at 0.3 to 4 times the measured value."}, "notes": ["The crystal is taken as perfectly ordered, and any mixing of its elements on one kind of site, as in a solid solution, would usually lower the conductivity, and greatly if their masses differ widely.", "The forces are those of the antiferromagnetic state that was calculated, at 0 K. Heat that the spins carry is left out, and so is their scattering of phonons. That scattering would lower the lattice's part, above all where the spins are disordered. In our test at 300 K, MnF₂, MnO and MnTe, and NiO and Fe₂O₃ with a U, came out at 0.7 to 1.4 times their measured conductivities, but Cr₂O₃ at 3.4 times.", "An element's sites are numbered in the order in which the structure lists them.", "Wavevectors q are in the reciprocal axes of the conventional cell.", "The values leave out spin–orbit coupling.", "The remaining notes are on the crystal's structure and ground state.", "Without a U, the gap in r²SCAN+rVV10 of a compound with moments on an open d shell can be several times too narrow.", "r²SCAN+rVV10 can choose the wrong magnetic order, or give one to a crystal that really has none."], "caution": "Some of these results are doubtful; see the notes after them.", "values": {"conductivity_W_per_m_K": null}, "structure": {"cell": {"a": 6.219, "b": 12.348, "c": 14.727}, "sites": [["K", "8j", 0.2433, 0.3737, 0], ["Mn", "4a", 0, 0, 0.25], ["Mn", "8g", 0, 0.2544, 0.25], ["Te", "16k", 0.2408, 0.1273, 0.1397]], "relaxed_in": "r²SCAN+rVV10", "starting_structure": "a guess, made by putting other elements into another crystal's structure, and relaxing or resizing it with learned potentials"}, "ground_state": {"method": "r²SCAN+rVV10", "program": "dft", "energy_above_hull_meV_per_atom": 0, "magnetic_order": "antiferromagnetic"}, "notes_on_the_results": {"notes": ["The conductivity isn't settled, since in displacements as large as thermal motion's at 600 K the cubic forces are 35.0% of the harmonic ones, and we trust force constants of the lattice at rest only up to 30%. The fitted force constants give no imaginary phonon.", "Its phonons' widths are on average 8.4% of their frequencies, where we trust this perturbation theory only up to 8%. Without four-phonon scattering, whose calculated rates are unsure once they are so high, the mean width would be 4.4%. The solution itself came to 0.44 W/(m K), as a mean over directions. That and the figures below may be far off, and count as no values. In our tests, crystals that were too anharmonic mostly came out at 0.4 to 0.9 times their measured conductivities, but CuI at 4 times. The force constants were fitted to the forces in 78 randomly displaced supercells, with Born charges found by perturbation theory with PBEsol+U, on the crystal as relaxed in that, with a U of 3.9 eV on Mn.", "By direction, the solution came to 0.49 W/(m K) along a, 0.51 along b and 0.32 along c.", "The heat capacity is 1.31 MJ/(m³ K). In displacements as large as classical thermal motion's, the cubic forces are 35% of the harmonic ones. The strongest bonds set that figure, which says little of a loosely held atom. Over all the modes, most of which carry little heat, the phonons' widths are on average 8.4% of their frequencies, and would be 4.4% without four-phonon scattering. Four-phonon collisions make 26% of the scattering of those that carry the heat.", "Half of the heat is carried by phonons below 29 cm⁻¹, and nine tenths below 69, in a spectrum that reaches 227 and whose widest gap runs from 132 to 161. Half is carried by free paths of over 6.1 nm, in modes that hold 1.0% of the heat capacity. Half is carried by phonons that are faster than 1.5 km/s, and half by those that live longer than 3.9 ps. These medians follow whichever modes still carry the heat, so more scattering can raise them.", "By frequency, in steps of 20 cm⁻¹ from zero, the shares of the heat are 31, 42, 13, 5, 2, 1 and 1%, with 5% above 140. By branch, counted from the lowest at each wavevector, the first 6 carry 13, 28, 24, 8, 4 and 2%, and the other 48 together 22%.", "These are the 8 modes with the largest shares of the heat on this mesh of 450 wavevectors, each with its number of equivalent wavevectors, its frequency, speed and lifetime, and their joint share: branch 2 at q = (0, 1/5, 0), ×2, 11 cm⁻¹, 1.9 km/s, 62 ps, 4.5%; branch 2 at q = (1/9, 0, 0), ×2, 11 cm⁻¹, 1.9 km/s, 43 ps, 3.5%; branch 3 at q = (0, 0, 1/5), ×2, 14 cm⁻¹, 3.0 km/s, 24 ps, 3.1%; branch 3 at q = (1/9, 1/5, 0), ×4, 25 cm⁻¹, 2.9 km/s, 9.0 ps, 2.6%; branch 1 at q = (0, 1/5, 1/5), ×4, 12 cm⁻¹, 1.6 km/s, 27 ps, 2.3%; branch 2 at q = (1/9, 1/5, 2/5), ×8, 21 cm⁻¹, 1.6 km/s, 16 ps, 2.1%; branch 3 at q = (0, 1/5, 0), ×2, 16 cm⁻¹, 2.9 km/s, 13 ps, 2.1%; branch 3 at q = (1/9, 0, 0), ×2, 17 cm⁻¹, 2.8 km/s, 11 ps, 1.9%. The modes nearest Γ also stand for the longer waves that the mesh misses, so their shares, and those of the lowest frequencies, depend on the mesh. The four-phonon rates are sampled at random, so the lifetime and share of a mode that is scattered mostly that way can be far off.", "It would be 30% higher without four-phonon scattering, the same with one isotope of each element, and the same by relaxation times, which treat every collision as resisting the flow. Tunnelling between modes gives 29% of it, or 0.13 W/(m K), which is left out of the shares of the heat above. Our own correction for the longest sound waves, which phono3py's mesh samples poorly, gives 9% of the conductivity. In grains of 100 nm, whose walls scatter every phonon, it is 0.39 W/(m K), or 89% as much. That includes 0.13 W/(m K) of tunnelling, which was calculated again with the walls' scattering added to the modes' widths. Of the heat in those grains, tunnelling aside, half is carried below 32 cm⁻¹ and nine tenths below 83, and the lowest three branches carry 60%. With tunnelling, the conductivity within such a grain is 0.44 W/(m K) along a, 0.46 along b and 0.29 along c. Tunnelling isn't calculated again for the mean values without four-phonon scattering and with one isotope of each element, but is held at 0.13 W/(m K).", "By the fitted force constants, the lowest optical mode at Γ is 42 cm⁻¹, moving the atoms mostly along a, with 79% of its kinetic energy on Te and 21% on Mn (19% on Mn2); and the lowest mode of the waves that double the cell, at the zone-boundary point q = (0, 0, 1), is 22 cm⁻¹, moving the atoms mostly along a, with 75% of its kinetic energy on Te and 25% on Mn (17% on Mn2). Under 40 cm⁻¹ the fit can be off by tens of cm⁻¹, and can hide a weak instability. A mode can be low because its atoms are heavy, so these shares needn't show which atom is held most loosely.", "At 600 K its phonons are strongly damped. Heat then also shifts their frequencies, which is left out, and can change the value by a third or more.", "A separate calculation of its harmonic spectrum, by frozen waves, found no imaginary mode at its own wavevectors."]}, "run_times": {"this_property": ["Drawing of randomly displaced supercells: 2 s on 4 vCPUs (Intel Xeon).", "r²SCAN+rVV10 single point, 82 runs (spin-polarised): from 26 s (54 atoms, 4 k-points) to 5.0 min (90 atoms, 9 k-points) on 16 vCPUs (Intel Xeon), summing to 1.7 h.", "PBEsol+U single point (18 atoms, 24 k-points, spin-polarised): 36 s on 4 vCPUs (Intel Xeon).", "PBEsol+U single point (18 atoms, 81 k-points, spin-polarised): 24 s on 16 vCPUs (Intel Xeon).", "PBEsol+U relaxation (18 atoms, 24 k-points, spin-polarised, 5 steps): 19 s on 16 vCPUs (Intel Xeon).", "PBEsol+U single point with band energies, 3 runs (18 atoms, 81 k-points, spin-polarised): from 37 s (bands at 16 k-points) to 79 s (bands at 60 k-points) on 16 vCPUs (Intel Xeon), summing to 2.9 min.", "PBEsol+U DFPT permittivity and Born charges with their ground state (18 atoms, 45 k-points, further k-points of its own for the field's response, spin-polarised): 3.4 min on 16 vCPUs (Intel Xeon).", "phono3py and FourPhonon, phonon Boltzmann transport with three-phonon scattering and randomly sampled four-phonon processes, after a fit of force constants to given forces (18 atoms, 450 three-phonon q-points): 4.5 min on 16 vCPUs (AMD EPYC).", "Together these used 31 vCPU-hours."]}}